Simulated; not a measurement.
{"formula": "YWO4Br", "space_group": "C2/m", "property": "electric field gradients and quadrupole couplings", "method": {"name": "r²SCAN", "program": "dft", "known_error": "In our tests on 74 crystals, 83 quadrupole couplings of various elements lay typically 10% from the measured ones, and within 25% four times in five, though small ones can be far off."}, "notes": ["The gradients are for atoms at rest. Vzz is the tensor's principal value of largest size. A coupling is the size of eQVzz/h, for the isotope's tabulated quadrupole moment Q (Stone, IAEA, INDC(NDS)-0833, 2021). A site's number counts its element's sites in the structure's order.", "Spin–orbit coupling is left out, which can move the gradients at and beside W. In our tests it moved some heavy elements' by next to nothing, and Bi's in Bi₂Se₃ by over half.", "We haven't compared a gradient at W with measurement, so the known error doesn't cover it.", "The remaining notes are on the crystal's structure and ground state.", "The gap in r²SCAN is typically 20 to 30% too narrow, by our tests."], "caution": "Some of these results are doubtful; see the notes after them.", "values": {"sites": {"Y": {"Vzz_1e21_V_per_m2": 4.31, "asymmetry": 0.6}, "W": {"Vzz_1e21_V_per_m2": 18.6, "asymmetry": 0.27}, "O1": {"Vzz_1e21_V_per_m2": -2.23, "asymmetry": 0.93, "isotope": "17O", "quadrupole_coupling_size_MHz": 1.38, "highest_NQR_line_MHz": 0.37}, "O2": {"Vzz_1e21_V_per_m2": 2.56, "asymmetry": 0.71, "isotope": "17O", "quadrupole_coupling_size_MHz": 1.59, "highest_NQR_line_MHz": 0.44}, "O3": {"Vzz_1e21_V_per_m2": -3.2, "asymmetry": 0.83, "isotope": "17O", "quadrupole_coupling_size_MHz": 1.98, "highest_NQR_line_MHz": 0.54}, "Br": {"Vzz_1e21_V_per_m2": 9.33, "asymmetry": 0.36, "Vzz_axis": "towards a neighbouring O", "isotope": "79Br", "quadrupole_coupling_size_MHz": 69.7, "highest_NQR_line_MHz": 35.6}}}, "structure": {"cell": {"a": 10.499, "b": 7.225, "c": 6.916, "beta": 107.21}, "sites": [["Y", "4i", 0.2311, 0, 0.1217], ["W", "4i", 0.3654, 0, 0.7358], ["O", "4i", 0.3019, 0, 0.4702], ["O", "4i", 0.4584, 0, 0.1933], ["O", "8j", 0.1973, 0.3092, 0.1532], ["Br", "4i", 0.0119, 0, 0.7545]], "relaxed_in": "r²SCAN", "starting_structure": "a calculated one from the Materials Cloud three-dimensional crystals database, as copied in the data set Massive Atomic Diversity"}, "ground_state": {"method": "r²SCAN", "program": "dft", "energy_above_hull_meV_per_atom": 5, "magnetic_order": "none"}, "notes_on_the_results": {"notes": ["By Löwdin's projections, Br's p orbital along the axis of Vzz holds 1.76 electrons, and the two across it 1.86 each on average. These counts move charge from anions to cations, so they compare only between sites with like neighbours, and to about 0.03 electron. In our tests an imbalance of under 0.2 electron followed the gradient poorly.", "Where the asymmetry is near 1, Vzz's sign and axis say little.", "The remaining notes are on the crystal's structure and ground state.", "The crystal lies 5 meV per atom above another structure of this formula, one from the Materials Project in space group P-1."]}, "run_times": {"this_property": ["r²SCAN single point with electric field gradients (14 atoms, 180 k-points): 9 s on 16 vCPUs (AMD EPYC).", "r²SCAN single point (14 atoms, 180 k-points): 9 s on 16 vCPUs (AMD EPYC).", "Together these used 4.8 vCPU-minutes."]}}